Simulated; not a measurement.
{"formula": "K3U2NpO9", "space_group": "P-3m1", "property": "Mössbauer parameters", "of": {"nucleus": "237Np"}, "method": {"name": "r²SCAN", "program": "dft", "known_error": "In our tests its isomer shifts missed 6 measured ones by 6 mm/s on average, of a range of 92."}, "notes": ["The parameters are for atoms at rest. They are calculated with harder PAW data than usual. Velocities are for the γ ray of 59.54 keV. They are calculated without the U, on the structure and in the magnetic order that r²SCAN+U gave. The coupling is eQVzz, for the ground level's tabulated quadrupole moment Q of +3886 mb (Stone, IAEA, INDC(NDS)-0833, 2021).", "The isomer shift is against NpAl₂, from the density at the nucleus by a straight line that is fitted to the measured shifts of 6 sites. So few sites, of which only one is in a metal, make the known error itself unsure. The one of Np(VI) was missed by 16 mm/s when it was left out of the fit. We haven't compared this nucleus's calculated couplings with measured ones.", "Spin–orbit coupling is left out, which can move the gradients at and beside U and Np. In our tests it moved some heavy elements' by next to nothing, and Bi's in Bi₂Se₃ by over half.", "The gradients are those of the magnetic state, whose order, uneven filling of the orbitals or slight distortion can give a site a gradient or an asymmetry that the structure's symmetry forbids.", "The remaining notes are on the crystal's structure and ground state.", "The ground state's moments on uranium and neptunium are the spins alone, without the orbital moments that spin–orbit coupling brings. The real moments on uranium and neptunium, and their order, may be quite different, or they may vanish.", "In our tests on UO₂, CeO₂ and CeF₃, the gap in r²SCAN+U was about 1 to 3 eV too narrow (against the measured gaps in Chen and Kaltsoyannis, J. Phys. Chem. C 126, 11426, 2022; Lukens et al., Chemical Science, 2023; and Itoh et al., Journal of Luminescence, 2009).", "With spin–orbit coupling a gap in r²SCAN+U is usually too narrow, so it needn't be nearer the real one than the gap without.", "r²SCAN+U can choose the wrong magnetic order, or give one to a crystal that really has none."], "caution": "The crystal's structure or ground state is in some doubt; see the notes after the results.", "values": {"sites": {"Np": {"isomer_shift_mm_per_s": -37, "quadrupole_coupling_mm_per_s": null}}}, "structure": {"cell": {"a": 6.071, "c": 7.47}, "sites": [["K", "1a", 0, 0, 0], ["K", "2d", "1/3", "2/3", 0.3333], ["U", "2d", "1/3", "2/3", 0.8329], ["Np", "1b", 0, 0, 0.5], ["O", "3e", 0.5, 0, 0], ["O", "6i", 0.1657, 0.8343, 0.6673]], "relaxed_in": "r²SCAN+U (U = 1 eV on uranium and 1 eV on Np)", "starting_structure": "a calculated one from the Alexandria database"}, "ground_state": {"method": "r²SCAN+U", "program": "dft", "energy_above_hull_meV_per_atom": 15, "magnetic_order": "antiferromagnetic"}, "notes_on_the_results": {"notes": ["At Np the calculation gives a quadrupole coupling eQVzz of +16.74 mm/s, from Vzz = +8.56 along c and η = 0, with Vzz in 10²¹ V/m².", "No quadrupole coupling is given as a value, since the f shell may be partly filled, and this calculation can't be relied on for which of its orbitals are filled.", "No hyperfine field is given, since at Np it usually comes mostly from the 5f electrons' orbital moment, which needs spin–orbit coupling.", "The remaining notes are on the crystal's structure and ground state.", "The electrons with a U may settle in several states, and this is the lowest that a search found in this cell."]}, "run_times": {"this_property": ["r²SCAN single point, 2 runs (30 atoms, spin-polarised): 26 s (36 k-points) and 48 s (72 k-points) on 16 vCPUs (Intel Xeon).", "r²SCAN single point with electric field gradients (30 atoms, 72 k-points, spin-polarised, 800 eV cutoff): 2.3 min on 16 vCPUs (Intel Xeon).", "Together these used 57 vCPU-minutes."]}}